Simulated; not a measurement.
{"formula": "EuFe4P12", "space_group": "Im-3", "property": "plasma frequency and Fermi velocity", "method": {"name": "r²SCAN", "program": "The DFT code and BoltzTraP2 26.3.1", "known_error": "In our tests on 28 metals, its plasma frequencies missed the measured ones by 13% in the median and were mostly too high, most of all in the magnets Fe and FeSn, at 1.7 and 2.6 times the measured."}, "notes": ["BoltzTraP2 interpolated the bands from 57 irreducible k-points. The sums over the Fermi surface are at 300 K, without spin–orbit coupling. The plasma frequency is Drude's, unscreened. All electrons are taken to have one mean free path λ, which isn't calculated. Correlations that make electrons heavier are left out.", "These are the figures of the magnetic order that is given, and can change much with that order.", "The remaining notes are on the crystal's structure and ground state.", "r²SCAN puts Eu's filled 4f levels too high, which narrows the gap of a compound of divalent Eu or closes it, and its volume can be 5% too small.", "r²SCAN can give a metal moments that are too large, or that the real one lacks, and can choose the wrong order."], "structure": {"cell": {"a": 7.79}, "sites": [["Eu", "2a", 0, 0, 0], ["Fe", "8c", 0.25, 0.25, 0.25], ["P", "24g", 0, 0.1496, 0.3527]], "relaxed_in": "r²SCAN", "starting_structure": "a calculated one from the Materials Project"}, "values": {"plasma_frequency_eV": 1.38, "rms_fermi_velocity_1e5_m_per_s": 2.22, "resistivity_times_mean_free_path_1e-16_ohm_m2": 65.8, "spin_polarisation_of_current_percent": 0}, "ground_state": {"method": "r²SCAN", "program": "dft", "energy_above_hull_meV_per_atom": 0, "magnetic_order": "ferrimagnetic"}, "notes_on_the_results": {"notes": ["The mean plasma frequency is 0.98 eV for the majority spin and 0.98 eV for the minority spin, which add in squares. In these sums the two spins have 0.19 and 0.02 states per eV and atom, with root-mean-square velocities of 1.65 and 5.38 × 10⁵ m/s. With one relaxation time, the current's spin polarisation is 0%."]}, "run_times": {"this_property": ["r²SCAN single point with band energies, 3 runs (17 atoms, 8×8×8 k-mesh, spin-polarised): from 21 s (bands at 24 k-points) to 51 s (bands at 320 k-points) on 16 vCPUs (AMD EPYC), summing to 93 s.", "BoltzTraP2, band interpolation and Boltzmann transport, 2 runs (17 atoms): 4 s (8 bands, 24 irreducible k-points) and 4 s (10 bands, 57 irreducible k-points) on 4 vCPUs (Intel Xeon).", "Together these used 25 vCPU-minutes."]}}